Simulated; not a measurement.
{"formula": "TmAgTe2", "space_group": "P-42_1m", "property": "refractive index and optical absorption", "method": {"name": "r²SCAN+rVV10 by independent particles, moved to HSE06's gap, without excitons, local fields, phonons or spin–orbit coupling", "program": "our DFT code"}, "notes": ["If p, d or f levels of Te form a band edge, spin–orbit coupling mixes them, which can brighten a weak or forbidden transition, though not one that parity forbids, and can shrink the spread between polarisations. The 4f electrons of Tm are held in the core, so every transition from or to them is missing, and the real crystal can absorb light below these onsets.", "The onsets share the error of HSE06's gap. In our tests on 80 compounds of Cu or Ag, HSE06 missed the measured gap by 0.35 eV on average, and was usually too narrow.", "Coordinates of k are in the reciprocal axes of the conventional cell.", "The remaining notes are on the crystal's structure and ground state.", "Tm is calculated as trivalent, with its 4f electrons held in the core, so their moment and levels are left out. Its PAW file is pslibrary's, regenerated with an added f projector that was set by agreement with VASP.", "Tm's empty 4f level may really lie below the conduction band, and narrow the gap.", "r²SCAN+rVV10 puts Cu's and Ag's filled d levels too high, so such a compound's gap is typically 0.6 to 1.1 eV too narrow, and can close.", "The ground state's values with spin–orbit coupling are our DFT code's without it, plus the changes that VASP finds in r²SCAN, since our DFT code can't add it with our PAW files that hold 4f electrons in the core."], "caution": "Some of these results are doubtful; see the notes after them.", "structure": {"cell": {"a": 7.041, "c": 4.57}, "sites": [["Ag", "2a", 0, 0, 0], ["Tm", "2c", 0, 0.5, 0.1973], ["Te", "4e", 0.2023, 0.7023, 0.7096]], "relaxed_in": "r²SCAN+rVV10", "starting_structure": "a calculated one from the Materials Project"}, "values": {"refractive_index_at_long_wavelengths": 3.08, "electronic_permittivity": 9.5, "refractive_index_at_589_nm": 3.72, "refractive_index_at_589_nm_by_polarisation": {"across c": 3.74, "along c": 3.7}, "birefringence_at_long_wavelengths": 0.089, "birefringence_at_589_nm": 0.035, "abbe_number": null, "onset_of_direct_absorption_at_1_per_μm_eV": 1.96, "onset_above_band_gap_eV": 0.56, "onset_of_direct_absorption_at_10_per_μm_eV": 2.59, "direct_absorption_at_589_nm_per_μm": 2.5, "efficiency_of_an_ideal_solar_cell_0.5_μm_thick_by_direct_absorption_percent": 18.4}, "ground_state": {"method": "r²SCAN+rVV10", "program": "our DFT code", "energy_above_hull_meV_per_atom": 0, "magnetic_order_without_4f_moments": "none"}, "notes_on_the_results": {"notes": ["Every transition is moved up by 0.36 eV, which makes the least direct gap 1.44 eV, as in HSE06. The band gap in HSE06 is 1.40 eV, and without phonons nothing is absorbed between the two.", "The transition across r²SCAN+rVV10's least direct gap, at a point near k = (0, 0, 0.03), is forbidden or nearly so: its Kane energy 2|p|²/m is under 0.01 eV. The first transition at that point whose mean Kane energy is 1 eV or more lies 0.58 eV higher.", "Direct absorption that is under 1 per μm, but can still matter in a thick piece, begins at the least direct gap of 1.44 eV.", "Some polarisation reaches 1 per μm at 1.85 eV, and at 2.09 eV all of them do, a spread of 0.24 eV. By axis, it is first reached at 2.09 eV across c and 1.85 eV along c.", "Up to 8 eV, the mean ε₂, smoothed, has peaks of 14 at 2.8 eV and 14 at 3.5 eV.", "Light of 589 nm lies above the direct gap, so the index there is the real part of a complex one, which we haven't tested and which can change fast with the wavelength. The mean index rises by 1.0413 from 656 to 486 nm, for an Abbe number of 2.6, which doesn't count, since the crystal absorbs at or near those wavelengths.", "Sunlight (AM1.5G) offers 32.7 mA/cm² above the band gap of 1.40 eV, of which a film 500 nm thick on a mirror, with no reflection at its front, absorbs 18.3. With only the radiative loss of a perfect absorber with that gap, a film's efficiency would be 18.4%.", "Spin–orbit coupling, which is left out, narrows the least direct gap by an estimated 0.06 eV, and may move the onsets by as much."], "on_the_method": {"known_error": "We have no test with 4f electrons held in the core, and in our tests on 54 other crystals with direct gaps over 1.2 eV, it missed the refractive index measured below the gap by 3% on average."}}, "run_times": {"this_property": ["Our DFT code, HSE06 single point with band energies (8 atoms, 64 k-points, bands at 3 k-points): 88 s on 16 vCPUs (AMD EPYC).", "Our DFT code, r²SCAN+rVV10 single point with independent-particle optics, 2 runs (8 atoms, 72 k-points): 22 s (1 k-point for the optics, 23 empty bands) and 3.2 min (51 empty bands) on 4 vCPUs (AMD EPYC).", "Together these used 38 vCPU-minutes."]}}